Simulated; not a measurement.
{"formula": "KCuMnCl5", "space_group": "C2/c", "property": "magnetic ground state among collinear orders", "method": {"name": "r²SCAN+U+rVV10 (U = 1.7 eV on Mn)", "program": "dft", "known_error": "On oxides and halides with a U in our tests, it told rightly whether a magnet has a net moment or is an antiferromagnet in 158 of 184, missed measured ordered moments by 0.3 μB on average, and gave an order to 10 of 11 that really have none. Its competing phases and elements may have used any of our builds. Put on one zero, their energies agreed within 0.13 meV per atom in nine of ten, but about one magnetic run in fifty ended in another state."}, "notes": ["The moments are spins alone, and a site's is that within a sphere whose radius is about 0.4 of its atom's shortest bond.", "A label such as Cl2 counts that element's sites, in the structure's order.", "r²SCAN binds monovalent Cu in halides too weakly against divalent Cu and the metal, by 0.3 to 0.5 eV for each Cu atom in our tests against measurement. So it makes the real CuCl, CuBr and CuI unstable, and halides with less Cu too stable."], "caution": "Some of these results are doubtful; see the notes after them.", "values": {"magnetic_order": "ferrimagnetic", "kind_of_order_is_decided_in_this_method": true, "net_moment_μB_per_formula_unit": 4.0, "magnetisation_T": 0.24, "site_moments_μB": {"Cu": -0.52, "Mn": 4.36, "Cl2": -0.04, "Cl3": -0.05}, "list_of_orders": [{"order": "parallel spins on Mn with Cu opposed", "energy_meV_per_magnetic_atom": 0}, {"order": "spins opposed in all of the Mn–Mn pairs at 4.57 Å and half at 7.05 Å", "energy_meV_per_magnetic_atom": 4.8}, {"order": "spins opposed in none of the Mn–Mn pairs at 4.57 Å and all at 7.05 Å", "energy_meV_per_magnetic_atom": 10.5}, {"order": "spins opposed in none of the Mn–Mn pairs at 4.57 Å and 1/4 at 7.05 Å", "energy_meV_per_magnetic_atom": 19.5}]}, "structure": {"cell": {"a": 7.848, "b": 11.712, "c": 9.15, "beta": 110.86}, "sites": [["K", "4e", 0, 0.333, 0.25], ["Cu", "4e", 0, 0.6742, 0.25], ["Mn", "4a", 0, 0, 0], ["Cl", "4e", 0, 0.0708, 0.25], ["Cl", "8f", 0.0816, 0.2061, 0.5934], ["Cl", "8f", 0.1687, 0.4473, 0.9368]], "relaxed_in": "r²SCAN+U+rVV10 (U = 1.7 eV on Mn)", "starting_structure": "a calculated one from the Alexandria database"}, "ground_state": {"method": "r²SCAN+U+rVV10", "program": "dft", "energy_above_hull_meV_per_atom": 53}, "notes_on_the_results": {"notes": ["By their coarse meshes of k-points, the list's energies can be several meV off.", "Spins are opposed in all of the Cu–Mn pairs at 4.29 Å and in all at 4.45 Å. The pairs that Cl bridges at over 140° are Mn–Cl–Mn at 4.57 Å (140°), all parallel.", "This is the lowest state found from 12 collinear starts. The list's distances and energies, per Cu or Mn atom, are from rougher runs with fewer k-points, on the structure relaxed from parallel spins. With the full k-points, and relaxed only where that promised a gain, the best other state whose large spins aren't parallel lies 4.8 meV per Cu or Mn atom higher. The gap depends on the magnetic order: on the k-points of the final runs in r²SCAN+U+rVV10, an order with opposed spins at +4.8 meV per Cu or Mn atom has a gap of about 0.5 eV, where the given order has none. The list leaves out further states, from +31 up.", "The electrons with a U may settle in several states, and this is the lowest that a search found in this cell.", "The crystal has moments on Cu, which has no U, and in our tests on such compounds so narrow a gap in r²SCAN+U+rVV10 was typically a seventh of HSE06's."]}}